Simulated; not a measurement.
{"formula": "Hg2HfCl5", "space_group": "P-1", "property": "plasma frequency and Fermi velocity", "method": {"name": "r²SCAN+rVV10", "program": "The DFT code and BoltzTraP2 26.3.1", "known_error": "In our tests on 28 metals, its plasma frequencies missed the measured ones by 13% in the median and were mostly too high, most of all in the magnets Fe and FeSn, at 1.7 and 2.6 times the measured."}, "notes": ["BoltzTraP2 interpolated the bands from 1352 irreducible k-points. The sums over the Fermi surface are at 300 K, without spin–orbit coupling. The plasma frequency is Drude's, unscreened. All electrons are taken to have one mean free path λ, which isn't calculated. Correlations that make electrons heavier are left out."], "caution": "Some of these results are doubtful; see the notes after them.", "structure": {"cell": {"a": 5.072, "b": 6.236, "c": 8.254, "alpha": 97.87, "beta": 104.19, "gamma": 113.93}, "sites": [["Hg", "2i", 0.255, 0.4768, 0.5473], ["Hf", "1a", 0, 0, 0], ["Cl", "1d", 0.5, 0, 0], ["Cl", "2i", 0.0895, 0.9427, 0.2907], ["Cl", "2i", 0.266, 0.4334, 0.1244]], "relaxed_in": "r²SCAN+rVV10", "starting_structure": "a calculated one from the Alexandria database"}, "values": {"plasma_frequency_eV": 2.43, "rms_fermi_velocity_1e5_m_per_s": 10.1, "resistivity_times_mean_free_path_1e-16_ohm_m2": 84.3, "lowest_plasma_frequency_eV": 0.15, "highest_plasma_frequency_eV": 4.17, "resistivity_times_mean_free_path_along_best_axis_1e-16_ohm_m2": 28.7, "resistivity_times_mean_free_path_along_worst_axis_1e-16_ohm_m2": null}, "ground_state": {"method": "r²SCAN+rVV10", "program": "dft", "energy_above_hull_meV_per_atom": 82, "magnetic_order": "none"}, "notes_on_the_results": {"notes": ["The plasma frequency is 4.17 eV along a, 0.57 at 6° from [111] and 0.15 at 24° from [01−1], with a root mean square of 2.43. On their own k-mesh, these sums have 0.061 states per eV and atom at the Fermi level.", "The resistivity times λ is 28.7 × 10⁻¹⁶ Ω m² along a, 1500 at 5° from [111] and 20000 at 24° from [01−1], with a harmonic mean of 84.3. A product of over 999 isn't given as a value, since it is only rough, and the k-mesh's noise can make it far too low.", "A plasma frequency under 0.2 eV may be mostly the k-mesh's noise.", "Its free electrons move almost only along one direction. Such a metal often opens a gap by a Peierls distortion, which needs a larger cell or less symmetry than the relaxation allows.", "The remaining notes are on the crystal's structure and ground state.", "The crystal's relaxation began in space group P1 with 8 atoms in the primitive cell, and ended within 0.03 Å of the higher symmetry of space group P-1."]}, "run_times": {"this_property": ["r²SCAN+rVV10 single point with band energies, 5 runs (8 atoms, 224 k-points): from 12 s (bands at 320 k-points) to 28 s (bands at 181 k-points) on 16 vCPUs, summing to 1.7 min.", "BoltzTraP2, band interpolation and Boltzmann transport, 3 runs (8 atoms, 1 band): from 2 s (181 irreducible k-points) to 6 s (1,352 irreducible k-points) on 4 vCPUs (Intel Xeon), summing to 10 s.", "Together these used 28 vCPU-minutes."]}}